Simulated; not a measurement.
{"formula": "Cs2SO4", "space_group": "Pnma", "property": "point defect", "of": {"defect": "K on Cs's site", "site": ["Cs", "4c", 0.0121, 0.25, 0.1982]}, "method": {"name": "HSE06 supercell at one k-point, with the atoms held where r²SCAN left them after a search in PBEsol, and corrected for its size", "program": "VASP 6.6.1, with our DFT code for the band gap and the permittivities, and pydefect 0.10.1 for the correction"}, "notes": ["An electron that might trap itself beside it wasn't sought.", "The remaining notes are on the crystal's structure and ground state.", "The gap in r²SCAN is typically 20 to 30% too narrow, by our tests."], "caution": "Some of these results are doubtful; see the notes after them.", "values": {"stable_charges": null, "transition_levels": null}, "structure": {"cell": {"a": 8.279, "b": 6.259, "c": 10.962}, "sites": [["Cs", "4c", 0.0121, 0.25, 0.1982], ["Cs", "4c", 0.3264, 0.25, 0.9086], ["S", "4c", 0.2587, 0.25, 0.5828], ["O", "4c", 0.2026, 0.25, 0.4536], ["O", "4c", 0.4376, 0.25, 0.5881], ["O", "8d", 0.1949, 0.056, 0.6448]], "relaxed_in": "r²SCAN", "starting_structure": "a measured one from the Crystallography Open Database"}, "ground_state": {"method": "r²SCAN", "program": "our DFT code", "energy_above_hull_meV_per_atom": 0, "magnetic_order": "none"}, "notes_on_the_results": {"notes": ["Charges from +2 to −2 were calculated, in a supercell of 56 atoms whose images lie 10.4 Å apart. There, at one mean-value k-point, away from Γ, VASP relaxed 17 defect structures with PBEsol, and then, with r²SCAN, the best at each charge that the defect held. A relaxation stops, often at its first step in the second functional, once it is predicted to gain under 4 meV more in the first or 8 meV in the second, and that gain is counted. One that runs out of steps may have up to 50 meV left. The size correction (after Kumagai and Oba) uses a static permittivity of 6.4 to 7.0 by axis. Of two sites it is on the one that is lowest at a charge of 0, by 0.09 eV in PBEsol. Its other charges were started only there, and on another site its levels may differ.", "VASP then ran HSE06 on two of the defect's structures and on the perfect cell, with the atoms held. Those are the states that were stable in r²SCAN or might become so, and the hybrid hasn't tested any other charge. The valence-band top is the perfect cell's highest level, moved by r²SCAN's step from its k-point to the true top, and the gap of 7.0 eV is HSE06's by our DFT code.", "Its levels in HSE06 aren't settled, since the study in r²SCAN, with self-interaction taken out, traps a hole on it, and the hybrid binds it less than that study does, and by under 0.6 eV if at all, on a structure from that study.", "Counting from the valence-band top, the study from r²SCAN's energies, in the same gap, has (+1/0) at 1.09 eV. That study's energy at a charge of +1 isn't plain r²SCAN's, whose self-interaction tends to spread a carrier. The trapped hole's energy is taken from its orbital, as calculated in the same structure without that carrier. Not all of that study's levels are settled.", "These further numbers aren't settled. By HSE06's own states, at +1 and 0, (+1/0) lies 0.08 eV inside the valence band, and the charge is 0 throughout the gap.", "The remaining notes are on the crystal's structure and ground state.", "Learned potentials relaxed some other structures of this formula and put them higher, and DFT didn't calculate them, so one may still be lower."], "on_the_method": {"known_error": "This sort of defect wasn't checked systematically, but donors' levels deeper than 0.1 eV were 0.3 eV from measured ones on average, and anion vacancies' 0.5 eV."}}, "run_times": {"this_property": ["Our DFT code, r²SCAN single point (28 atoms, 24 k-points): 21 s on 4 vCPUs (Intel Xeon).", "Our DFT code, HSE06 single point with band energies (28 atoms, 12 k-points, bands at 1 k-point): 99 s on 16 vCPUs (Intel Xeon).", "Our DFT code, r²SCAN single point with band energies (28 atoms, 54 k-points, bands at 4 k-points): 9 s on 16 vCPUs (AMD EPYC).", "Our DFT code, r²SCAN DFPT Γ-point phonons, permittivity and Born charges with their ground state (28 atoms, 24 k-points, further k-points of its own for the field's response): 76 s on 16 vCPUs (AMD EPYC).", "pydefect, finite-size charge corrections, 24 runs: 2 to 3 s each on 4 vCPUs, summing to 65 s.", "Its runs, timed or not, include those on the perfect crystal, and the semilocal search for the defect's structures."]}}